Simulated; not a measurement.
{"formula": "TiVW", "space_group": "P3m1", "property": "magnetic ground state among collinear orders", "method": {"name": "r²SCAN", "program": "dft", "known_error": "On metals of V to Ni other than oxides and halides in our tests, it told rightly whether a magnet has a net moment or is an antiferromagnet in 82 of 96, made strong magnets' net moments 14% too large on average, and gave moments to 13 of 22 that have no magnetic order. Its competing phases and elements may have used any of our builds. Put on one zero, their energies agreed within 0.13 meV per atom in nine of ten, but about one magnetic run in fifty ended in another state."}, "notes": ["The moments are spins alone, and a site's is that within a sphere whose radius is about 0.4 of its atom's shortest bond.", "The values with spin–orbit coupling rest on a further run, with no atom moved and the spins started along c. All the others leave it out.", "Plain r²SCAN's moments in the antiferromagnetic metals that we tested were about right where the measured ones are large, but 1 to 2 μB too high where those are about 2 μB or less. Plain r²SCAN also gives moments, small or large, to many metals that have no magnetic order."], "caution": "Some of these results are doubtful; see the notes after them.", "structure": {"cell": {"a": 4.395, "c": 2.759}, "sites": [["Ti", "1a", 0, 0, 0], ["V", "1b", "1/3", "2/3", 0.3658], ["W", "1c", "2/3", "1/3", 0.6463]], "relaxed_in": "r²SCAN", "starting_structure": "a calculated one from the Alexandria database"}, "values": {"magnetic_order": "antiferromagnetic", "kind_of_order_is_decided_in_this_method": true, "net_moment_μB_per_formula_unit": 0.0, "site_moments_μB": {"Ti": [0.33, -0.33], "V": [1.04, -1.04], "W": [0.17, -0.17]}, "with_spin_orbit": {"sizes_of_spin_moments_μB": {"Ti": 0.34, "V": 1.05, "W": 0.16}}, "without_it_on_the_same_k_points": {"sizes_of_spin_moments_μB": {"Ti": 0.34, "V": 1.06, "W": 0.17}}, "list_of_orders": [{"order": "the ground state's order (spins opposed in none of the Ti–V pairs at 2.74 Å, all of the Ti–Ti pairs at 2.76 Å and all of the V–V pairs at 2.76 Å)", "energy_meV_per_magnetic_atom": -16.2}, {"order": "parallel spins (0.2 μB on Ti and 0.6 μB on V)", "energy_meV_per_magnetic_atom": 0}, {"order": "spins opposed in none of the Ti–V pairs at 2.74 Å and half of the V–V pairs at 2.76 Å (0.3 μB on only half of the Ti and 0.6 μB on V)", "energy_meV_per_magnetic_atom": 3.1}]}, "ground_state": {"method": "r²SCAN", "program": "dft", "energy_above_hull_meV_per_atom": 39}, "notes_on_the_results": {"notes": ["By their coarse meshes of k-points, the list's energies can be several meV off.", "Spins are opposed in all of the V–V pairs at 2.76 Å. The spins form alternating (001) layers, 2.8 Å apart.", "This is the lowest state found from seven collinear starts. The list's distances and energies, per V, are from rougher runs with fewer k-points, on the structure relaxed from parallel spins. With the two compared states relaxed and with the full k-points, this state lies 21 meV per V below parallel spins. The list leaves out the state without moments, which lies at +7.9."]}}